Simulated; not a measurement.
{"formula": "Cr2O3", "space_group": "R-3c", "property": "an insulator's onset of absorption, refractive index and limiting solar efficiency", "method": {"name": "an absorption spectrum, starting from the crystal as relaxed in r²SCAN+U (U = 1 eV on Cr)", "program": "dft", "settings": {"gap": "own", "wavelength": 589, "thickness": 500}, "run_in": "r²SCAN+U", "by_quantity": ["optical gap: r²SCAN+U with independent particles and r²SCAN+U's gap, where absorption reaches 1 per μm; by direct transitions alone, 0.08 eV above the indirect gap", "birefringence: r²SCAN+U with independent particles and r²SCAN+U's gap, at 589 nm; in size", "birefringence: r²SCAN+U with independent particles and r²SCAN+U's gap, at long wavelengths; in size", "electronic permittivity: r²SCAN+U with independent particles and r²SCAN+U's gap; a mean over directions", "refractive index: r²SCAN+U with independent particles and r²SCAN+U's gap, at 589 nm; a mean over directions", "refractive index: r²SCAN+U with independent particles and r²SCAN+U's gap, at long wavelengths; a mean over directions"], "in_general": "Direct transitions are summed as independent particles, usually on r²SCAN's bands, and all are moved by one shift, to the chosen method's least direct gap. Excitons, local fields, phonons and spin–orbit coupling are left out. Abbe numbers are typically a quarter too high, and absorption near the edge is often only half the measured. The DFT code gives the shifted dielectric function and the gap's transitions, from few k-points, since it interpolates by k·p theory. Our own scripts work out the absorption, indices, Kane energy and a film's limiting efficiency under NREL's ASTM G173 spectrum."}, "notes": ["In a magnet one shift for all transitions is crude, and those within an ion's own shell, which colour many such crystals, are missing."], "structure": {"cell": {"a": 4.966, "c": 13.635}, "sites": [["Cr", "12c", 0, 0, 0.1525], ["O", "18e", 0.3057, 0, 0.25]], "relaxed_in": "r²SCAN+U (U = 1 eV on Cr)", "starting_structure": "a measured one from the Crystallography Open Database"}, "values": {"photon_energy_at_which_absorption_reaches_1_per_μm_in_eV": "3.11 (by direct transitions alone, 0.08 eV above the indirect gap)", "height_of_the_onset_of_absorption_above_the_band_gap_in_eV": 0.08, "Kane_energy_of_the_transition_across_the_least_direct_gap_in_eV": 0.02, "spread_of_the_onset_of_absorption_between_polarisations_in_eV": 0.0, "absorption_coefficient_at_589_nm_in_per_μm": 0, "limiting_solar_efficiency_of_a_film_500_nm_thick_in_%": 3.2, "refractive_index_at_589_nm": 2.61, "refractive_index_at_589_nm_if_that_lies_below_the_direct_gap": 2.61, "long-wave_refractive_index_by_independent_particles": 2.44, "electronic_permittivity_by_independent_particles": 5.98, "birefringence_at_589_nm": 0.063, "birefringence_at_589_nm_if_that_lies_below_the_direct_gap": 0.063, "long-wave_birefringence_by_independent_particles": 0.041, "Abbe_number": 10.3}, "notes_on_the_results": {"notes": ["Optical spectrum by independent particles, in the DFT code with r²SCAN+U, without excitons, local fields, phonons or spin–orbit coupling. The least direct gap is the same as in r²SCAN+U, 3.10 eV. The band gap in r²SCAN+U is 3.03 eV, and without phonons nothing is absorbed between the two.", "The transition across r²SCAN+U's least direct gap, at the zone-boundary point k = (0, 0.5, 1), is weak: its Kane energy 2|p|²/m is 0.02 eV, as a mean over polarisations (0.04 across c and 0.00 along c). That is summed over the 2 transitions within about 0.03 eV of the lowest. The first one at that point whose mean Kane energy is 1 eV or more lies 2.59 eV higher.", "Averaged over polarisations, absorption reaches 1 per μm (10⁴ cm⁻¹) at 3.11 eV, which is 0.08 eV above the band gap of 3.03 eV, and 10 per μm at 3.28 eV. At 589 nm (2.10 eV) there is none.", "Up to 10 eV, the mean ε₂ has peaks of 5.5 at 4.1 eV, 9.0 at 5.9 eV and 6.1 at 7.8 eV.", "With the ions held, the mean permittivity is 5.98 in the static limit, for a long-wave index of 2.44 and a birefringence of 0.041. At 589 nm the mean refractive index is 2.61 (2.59 across c and 2.65 along c), with a birefringence of 0.063. The mean index rises by 0.1568 from 656 to 486 nm, for an Abbe number of 10.3.", "Sunlight (AM1.5G) offers 1.7 mA/cm² above the band gap of 3.03 eV, of which a film 500 nm thick on a mirror, with no reflection at its front, absorbs 1.3 by direct transitions. With only the radiative loss of a perfect absorber with that gap, the film's efficiency would be 3.2%."]}, "run_times": {"this_calculation": ["r²SCAN+U single point with independent-particle optics, 2 runs (10 atoms, 432 k-points, spin-polarised): 62 s (1 k-point for the optics, 35 empty bands) and 8.2 min (45 empty bands) on 4 vCPUs (Intel Xeon)."]}}